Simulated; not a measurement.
{"title": "Diffusion of In through Ta₂N, by Ta vacancies", "series": ["Guests in Ta₂N, on the Ta site", "In in conducting nitrides, on a metal's site"], "method": "Plane-wave PAW DFT in our DFT code, in a neutral periodic cell of the ideal crystal, of fixed size, at 0 K, with no zero-point energy or spin–orbit coupling. The learned potential PET-OMat-S 1.0 proposed starting structures, and gives none of the values. r²SCAN relaxed them with quicker settings: a 2×2×2 k-mesh, a smearing of 0.2 eV, coarser grids, larger cores for a host's late metals, and plane waves that fade out around 390 eV. r²SCAN's energies are single points at those structures, on a 6×6×6 mesh (interpolated from a coarser one) with that cutoff at 510 eV and a search for lower electronic and magnetic states, and are extrapolated from a smearing of 0.1 eV to none. PBEsol, RPBE and optB86b-vdW gave single points on the coarse mesh, with spin only where r²SCAN has moments and with those structures stretched to each one's own lattice, and take r²SCAN's correction for the mesh. Tantalum has 13 valence electrons.", "search": "The potential found 24 forms and tried 97 paths between them. r²SCAN then made 20 relaxations, screened the saddles that could matter by single points, and made 20 climbing-image elastic bands, from bent starts. No saddle's vibrations were calculated. The search allows one vacancy, within 5.5 Å of the guest, and at most one host atom on a wrong site, so it leaves out clusters of vacancies. This is diffusion through the perfect lattice, while in a real film grain boundaries are often much faster.", "definitions": "The migration barrier is the highest saddle of the lowest path found on which the guest can travel without end, over the defect's lowest form. The pair has to travel as a whole, so the vacancy must also get round the guest, or leave it and come back. A binding energy is positive where the two attract. The activation energies are the highest saddle over the lone guest on its site, with and without the cost of making the vacancy, and hold at low temperature while few guests are paired. But where a vacancy costs less than the binding energy, most guests on these sites are paired in equilibrium, so the one with equilibrium vacancies counts from the pair, and equals the migration barrier. Clusters aren't allowed for. A guest that prefers another sort of site has to pay that difference too. A removed host atom goes to a reservoir at either of two limits. Each is where the host meets that pure element (body-centred cubic Ta; N₂ gas) or, if that comes first, where the other element's vacancies cost nothing. Each method has its own limits, which are named as in r²SCAN. These are outer bounds, which ignore antisites, the host's other compounds and any that the guest would form. A relaxation volume is by how much the defect would swell the crystal at a fixed shape (which the bulk modulus also assumes), and directions are on the conventional cell's three axes.", "known_errors": "Against measurements, the main method's activation energies with equilibrium vacancies, taken at a pure element's chemical potential or midway between the two and not at these records' narrower limits, were 51% off on average (2.25 eV, and at worst 101% too high, for Mo in MoSi₂) for 10 cases in TiC, ZrC, NbC, NiAl, MoSi₂, TiSi₂, CoSi₂ and TiN, and 9 were too high. That misses our mark for the values. The other functionals erred alike. The cell's size and the search's limits explain a part. The rest, which wasn't tested, is probably that real samples are off stoichiometry, and diffuse by clusters of defects or along boundaries. So diffusion in a real film may be many decades faster. The barrier wasn't checked apart from the other terms. In tests, a final mesh 1.6 times as dense moved 9 barriers by 0.01 eV on average (0.4% of their size, and 0.03 eV at most), and 21 vacancies' formation energies by 0.03 eV on average (1.4% of their size, and 0.13 eV at most). Cells of twice the size moved 14 barriers by 0.09 eV on average (3.0% of their size, and 0.39 eV at most), and 12 vacancies' formation energies by 0.07 eV on average (2.3% of their size, and 0.29 eV at most). VASP in our DFT code's place moved 7 barriers by 0.01 eV on average (0.3% of their size, and 0.02 eV at most), and 4 vacancies' formation energies by 0.01 eV on average (0.3% of their size, and 0.02 eV at most). The search can miss a lower path or form. Of 53 routes that a test searched again, twice as hard and with other potentials, 4 ended with a saddle or a resting form over 0.1 eV lower, and 2 with one that much higher, by up to 23% of the barrier. Binding energies are less sure in proportion. The denser mesh moved 7 of them by 0.03 eV on average (9% of their size, and 0.06 eV at most), and the larger cells moved 10 by 0.04 eV (10%, and 0.14 eV at most).", "host": {"name": "Ta₂N", "structure": "ε-Fe₂N type, a hexagonal metal with half its octahedral holes filled", "space_group": "P-31m (162)", "r²SCAN lattice constants, Å": [5.29, 5.29, 4.931], "r²SCAN bulk modulus, GPa": 298, "supercell": "108 sites, at least 11.67 Å from their images", "formation energy, eV per atom": {"r²SCAN": -1.03, "PBEsol": -1.06, "RPBE": -0.78, "optB86b-vdW": -1.03}, "r²SCAN mean Bader charges, e": {"Ta": 0.93, "N": -1.86}, "r²SCAN chemical potentials, in eV from the pure elements'": {"Ta-rich": {"Ta": 0.0, "N": -3.09}, "N-rich": {"Ta": -1.54, "N": 0.0}}}, "values": {"migration barrier, eV": {"r²SCAN": 3.97, "PBEsol": 3.98, "RPBE": 3.78, "optB86b-vdW": 3.87}, "vacancy's formation energy, eV": {"against pure Ta": {"r²SCAN": 2.55, "PBEsol": 2.77, "RPBE": 2.24, "optB86b-vdW": 2.67}, "Ta-rich": {"r²SCAN": 2.55, "PBEsol": 2.77, "RPBE": 2.24, "optB86b-vdW": 2.67}, "N-rich": {"r²SCAN": 1.0, "PBEsol": 1.18, "RPBE": 1.06, "optB86b-vdW": 1.12}}, "activation energy with equilibrium vacancies, eV": {"Ta-rich": {"r²SCAN": 6.08, "PBEsol": 6.3, "RPBE": 5.58, "optB86b-vdW": 6.08}, "N-rich": {"r²SCAN": 4.54, "PBEsol": 4.72, "RPBE": 4.4, "optB86b-vdW": 4.53}}, "binding energy of the lowest pair, eV": {"r²SCAN": 0.44, "PBEsol": 0.45, "RPBE": 0.44, "optB86b-vdW": 0.47}, "activation energy at a fixed concentration of vacancies, eV": {"r²SCAN": 3.53, "PBEsol": 3.53, "RPBE": 3.34, "optB86b-vdW": 3.41}, "r²SCAN binding energy of a pair 4.93 Å apart, partly with the quicker settings, eV": -0.04, "the path's highest hop that moves the guest": {"in which": "the guest moves 2.7 Å", "its top over the lowest pair, eV": {"r²SCAN": 0.94, "PBEsol": 0.94, "RPBE": 0.87, "optB86b-vdW": 0.9}}, "directions": "That barrier is for travel within the (0 0 1) plane or any equivalent. A vacancy that goes further than 5.5 Å from the guest wasn't tried, and might open more directions at that barrier.", "migration barrier in all three dimensions (an upper bound), eV": {"r²SCAN": 4.49, "PBEsol": 4.43, "RPBE": 4.25, "optB86b-vdW": 4.32}, "agreement": "r²SCAN, PBEsol, RPBE and optB86b-vdW put the migration barrier from 3.78 to 3.98 eV, a spread of 5% of r²SCAN's value."}, "rates": {"about": "Each is log₁₀ of a rate in s⁻¹, as ν exp(−E/kT) with that functional's energy. ν is 3.3 THz, the frequency in a sine-shaped well of the limiting hop's r²SCAN height, length and mass. That leaves out the entropy and the number of equivalent hops, which can add two or more decades, and an error of 0.1 eV is 0.75 decades at 400 °C.", "one pair's passages over the highest saddle": {"100 °C": {"r²SCAN": -41.2, "PBEsol": -41.3, "RPBE": -38.5, "optB86b-vdW": -39.8}, "400 °C": {"r²SCAN": -17.2, "PBEsol": -17.3, "RPBE": -15.8, "optB86b-vdW": -16.5}, "800 °C": {"r²SCAN": -6.1, "PBEsol": -6.2, "RPBE": -5.2, "optB86b-vdW": -5.7}}}, "the lowest form, in r²SCAN": {"form": "The guest is on a site of Ta, 0.31 Å from its centre. Empty site: Ta (2.7 Å from the guest).", "guest's nearest atoms' distances, Å": {"N": [2.33, 2.41, 2.41], "Ta": [2.89, 2.89, 2.92, 2.92]}, "guest's Bader charge, e": 0.36, "guest's Bader volume, Å³": 18.1, "guest's moment, μB": 0.0, "relaxation volume, Å³": -0.2, "atoms around the guest (x y z from it, Å)": "N 2.06 0.00 1.10; N -0.78 -1.62 -1.59; N -0.78 1.63 -1.59; Ta 1.04 -1.54 2.21; Ta 1.04 1.54 2.21; Ta -2.48 -1.52 -0.24; Ta -2.48 1.52 -0.24; Ta 0.14 3.04 -0.26; Ta 0.14 -3.04 -0.26; Ta -1.62 0.00 -2.73; Ta 2.79 -1.51 -0.22; Ta 2.79 1.51 -0.22; Ta 1.00 1.53 -2.76; Ta 1.00 -1.53 -2.76; N -3.37 0.00 0.93"}, "the highest saddle, in r²SCAN": {"on a hop in which": "an atom of Ta moves 2.97 Å", "that atom's nearest atoms' distances, Å": {"N": [2.0, 2.43, 2.48], "Ta": [2.6]}, "guest's nearest atoms' distances, Å": {"N": [2.3, 2.37, 2.39], "Ta": [2.88, 2.94, 2.99]}, "guest's Bader charge, e": 0.43, "guest's Bader volume, Å³": 16.5, "guest's moment, μB": 0.0, "relaxation volume, Å³": 3.4, "atoms around the guest (x y z from it, Å)": "N -0.94 -1.62 -1.34; N -0.83 1.73 -1.40; N 2.04 0.11 1.24; Ta -1.68 0.07 2.34; Ta 1.04 -1.41 2.36; Ta -2.51 1.63 -0.09; Ta 0.22 -2.99 -0.08; Ta 1.03 1.63 2.31; Ta -1.66 0.05 -2.56; Ta 0.95 -1.46 -2.57; Ta 2.79 -1.40 -0.06; Ta 0.10 3.18 -0.12; Ta 2.76 1.62 -0.08; Ta 0.95 1.62 -2.59"}, "path": {"about": "Energies here are r²SCAN's with the quicker settings, over form A, which is the lowest with the final ones. These hops can be repeated without end, and each round advances the guest by 2.65 Å along [0 1 0] on average.", "forms": {"A": {"energy, eV": 0.0, "form": "The guest is on a site of Ta, 0.31 Å from its centre. Empty site: Ta (2.7 Å from the guest)."}, "B": {"energy, eV": 0.41, "form": "The guest is on a site of Ta, 0.18 Å from its centre. Empty site: Ta (2.9 Å from the guest)."}, "C": {"energy, eV": 0.48, "form": "The guest is on a site of Ta, 0.1 Å from its centre. Empty site: Ta (5.3 Å from the guest)."}, "D": {"energy, eV": 0.54, "form": "The guest is on a site of Ta, 0.11 Å from its centre. Empty site: Ta (4.2 Å from the guest)."}, "E": {"energy, eV": 0.33, "form": "The guest is on a site of Ta, 0.25 Å from its centre. Empty site: Ta (2.8 Å from the guest)."}}, "hops": [{"from": "A", "to": "B", "in which": "an atom of Ta moves 2.96 Å", "top, eV": 3.85}, {"from": "B", "to": "C", "in which": "an atom of Ta moves 2.97 Å", "top, eV": 3.97}, {"from": "C", "to": "D", "in which": "an atom of Ta moves 2.84 Å", "top, eV": 3.69}, {"from": "D", "to": "E", "in which": "an atom of Ta moves 2.83 Å", "top, eV": 3.79}, {"from": "E", "to": "B", "in which": "the guest moves 2.7 Å", "top, eV": 0.95}, {"from": "B", "to": "A", "in which": "an atom of Ta moves 2.96 Å", "top, eV": 3.85}]}, "run_times": ["r²SCAN relaxation of the perfect supercell, in our DFT code (108 atoms): 62 s on 16 vCPUs (AMD EPYC).", "r²SCAN single points at the full cutoff, on the fine mesh with a search for lower electronic states, and on the coarse mesh, in our DFT code, 10 runs (107 to 108 atoms): 356 to 1,266 s each on 32 vCPUs (AMD EPYC, Intel Xeon).", "single points in PBEsol, RPBE, optB86b-vdW, in our DFT code, 4 runs (107 to 108 atoms): 112 to 1,578 s each on 8 vCPUs (AMD EPYC, AMD EPYC 9755).", "relaxations of a reference crystal or molecule in each functional, in our DFT code, 8 runs (1 to 9 atoms): 5 to 60 s each on 8 vCPUs (AMD EPYC).", "a search for forms and paths with the learned potential PET-OMat-S 1.0, which only proposes structures (107 atoms): 692 s on 8 vCPUs (AMD EPYC).", "a stretch of the search for the lowest path, which is many r²SCAN relaxations and elastic bands, in our DFT code, 4 runs (107 atoms): 2,198 to 2,901 s each on 16 vCPUs (AMD EPYC, Intel Xeon).", "a search for single sites' forms with the learned potential PET-OMat-S 1.0, which only proposes structures, 2 runs (107 to 108 atoms): 47 to 506 s each on 4 vCPUs (AMD EPYC, Intel Xeon).", "r²SCAN relaxations of one site, in our DFT code, 2 runs (107 to 108 atoms): 120 to 264 s each on 8 vCPUs (AMD EPYC, Intel Xeon)."]}